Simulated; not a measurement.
{"formula": "Zr3Ir", "space_group": "Cmcm", "property": "plasma frequency and Fermi velocity", "method": {"name": "r²SCAN", "program": "The DFT code and BoltzTraP2 26.3.1", "known_error": "In our tests on 28 metals, its plasma frequencies missed the measured ones by 13% in the median and were mostly too high, most of all in the magnets Fe and FeSn, at 1.7 and 2.6 times the measured."}, "notes": ["BoltzTraP2 interpolated the bands from 560 irreducible k-points. The sums over the Fermi surface are at 300 K, without spin–orbit coupling. The plasma frequency is Drude's, unscreened. All electrons are taken to have one mean free path λ, which isn't calculated. Correlations that make electrons heavier are left out."], "caution": "The crystal's structure or ground state is in some doubt; see the notes after the results.", "values": {"plasma_frequency_eV": 3.12, "rms_fermi_velocity_1e5_m_per_s": 2.63, "resistivity_times_mean_free_path_1e-16_ohm_m2": 15.2, "lowest_plasma_frequency_eV": 2.72, "highest_plasma_frequency_eV": 3.72, "resistivity_times_mean_free_path_along_best_axis_1e-16_ohm_m2": 12.4, "resistivity_times_mean_free_path_along_worst_axis_1e-16_ohm_m2": 18.4}, "structure": {"cell": {"a": 3.347, "b": 10.865, "c": 9.318}, "sites": [["Zr", "4c", 0, 0.0789, 0.25], ["Zr", "8f", 0, 0.3672, 0.0499], ["Ir", "4c", 0, 0.7769, 0.25]], "relaxed_in": "r²SCAN", "starting_structure": "a calculated one from the Alexandria database"}, "ground_state": {"method": "r²SCAN", "program": "dft", "energy_above_hull_meV_per_atom": 46, "magnetic_order": "none"}, "notes_on_the_results": {"notes": ["The plasma frequency is 3.72 eV along a, 2.82 along c and 2.72 along b, with a root mean square of 3.12. On their own k-mesh, these sums have 1.14 states per eV and atom at the Fermi level.", "The resistivity times λ is 12.4 × 10⁻¹⁶ Ω m² along a, 15.9 along b and 18.4 along c, with a harmonic mean of 15.2.", "The remaining notes are on the crystal's structure and ground state.", "Another structure of this formula, a measured one (COD 2020030) in space group I-42m, lies 45 meV per atom below the crystal."]}, "run_times": {"this_property": ["r²SCAN single point with band energies (8 atoms, 288 k-points, bands at 96 k-points): 37 s on 4 vCPUs (Intel Xeon).", "r²SCAN single point with band energies, 4 runs (8 atoms, 288 k-points): from 21 s (bands at 238 k-points) to 36 s (bands at 560 k-points) on 16 vCPUs, summing to 1.9 min.", "BoltzTraP2, band interpolation and Boltzmann transport, 3 runs (8 atoms): from 3 s (8 bands, 96 irreducible k-points) to 4 s (9 bands, 560 irreducible k-points) on 4 vCPUs (AMD EPYC), summing to 10 s.", "Together these used 33 vCPU-minutes."]}}